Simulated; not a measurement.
{"formula": "HfMnSi", "space_group": "Pnma", "property": "altermagnetism and spin splitting", "method": {"name": "r²SCAN", "program": "dft", "known_error": "Its classing of a given order agreed with a second analysis for all 137 antiferromagnets in our tests, so it is as sure as the calculated order and structure."}, "notes": ["In the calculated order, spins are opposed in all of the Mn–Mn pairs at 2.84 Å and in none at 3.82 Å. The real crystal's pattern can be another.", "The values leave out spin–orbit coupling.", "The remaining notes are on the crystal's structure and ground state.", "r²SCAN can give a metal moments that are too large, or that the real one lacks, and can choose the wrong order.", "r²SCAN's large moments on Mn made several metals' volumes over 5% too large in our tests."], "caution": "The crystal's structure or ground state is in some doubt; see the notes after the results.", "values": {"is_altermagnet": false, "largest_spin_moment_within_a_sphere_μB": 3.05, "best_other_order_less_best_altermagnet_meV_per_magnetic_atom": -33}, "structure": {"cell": {"a": 6.454, "b": 3.815, "c": 7.617}, "sites": [["Hf", "4c", 0.0244, 0.25, 0.1767], ["Mn", "4c", 0.1464, 0.25, 0.5607], ["Si", "4c", 0.2705, 0.25, 0.8728]], "relaxed_in": "r²SCAN", "starting_structure": "a calculated one from the Materials Project"}, "ground_state": {"method": "r²SCAN", "program": "dft", "energy_above_hull_meV_per_atom": 0, "magnetic_order": "antiferromagnetic"}, "notes_on_the_results": {"notes": ["It isn't an altermagnet, since an inversion takes one spin's atoms to the other's, which makes the two spins' bands the same at every k-point. Of the orders that were searched, the best altermagnet lies 33 meV per Mn higher. That compares the best order of each sort on the structure and k-points of the search's rougher runs, and so leaves out what each gains by relaxing.", "The remaining notes are on the crystal's structure and ground state.", "Against the structure on which the magnetic orders were first compared, the lowest one's relaxation strains the crystal by up to 2.1% and shifts atoms by up to 0.08 Å."]}}